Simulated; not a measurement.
{"formula": "ZrFe4Al", "space_group": "F-43m", "property": "Bader charges", "method": {"name": "r²SCAN, with Bader's analysis of the density", "program": "our DFT code", "known_error": "In our tests on over 100 crystals, our DFT code's and VASP's mean charges of an element differed by 0.01 e in the median, and by about 0.3 e at most, in perchlorates, where our DFT code's match a calculation with all the electrons."}, "notes": ["A Bader charge is not an oxidation state: in a salt it's usually smaller, and in an alloy it also counts how the atoms share the space.", "Our own script averages the atoms' charges, and gives any maximum of the density on a bond between two like atoms of a non-metal or metalloid to those atoms.", "Electrons between the atoms, as in an electride, count as an atom's unless the density has a maximum there.", "The remaining notes are on the crystal's structure and ground state.", "r²SCAN puts the magnetic metals Cr, Fe and Co too low in energy beside many of their compounds, so one that has been made can seem unstable, most of all where that element is among its competing phases.", "r²SCAN can give a metal moments that are too large, or that the real one lacks, and can choose the wrong order."], "values": {"mean_charges_e": {"Zr": 1.41, "Fe": -0.55, "Al": 0.8}, "mean_basin_volumes_Å3": {"Zr": 13.6, "Fe": 14.0, "Al": 11.8}}, "structure": {"cell": {"a": 6.883}, "sites": [["Zr", "4a", 0, 0, 0], ["Fe", "16e", 0.6243, 0.6243, 0.6243], ["Al", "4c", 0.25, 0.25, 0.25]], "relaxed_in": "r²SCAN", "starting_structure": "a calculated one from the Materials Project"}, "ground_state": {"method": "r²SCAN", "program": "our DFT code", "energy_above_hull_meV_per_atom": 38, "magnetic_order": "ferrimagnetic"}, "run_times": {"this_property": ["Our DFT code, r²SCAN single point with Bader charges (6 atoms, 10×10×10 k-mesh, spin-polarised): 38 s on 4 vCPUs (AMD EPYC)."]}}